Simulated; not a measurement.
{"formula": "La3Ni3Ge2", "space_group": "Cmcm", "property": "orbital make-up of the electronic states", "method": {"name": "r²SCAN, with Löwdin's projections of the states", "program": "our DFT code", "known_error": "In our tests on 61 crystals, our DFT code and VASP agreed within 0.05 eV on a centre and 1 point on a share nine times in ten, but another choice of orbitals often changes a share by 10 to 60% of itself, and typically moves a centre by 0.1 eV, or by 0.3 for an early metal's d and 0.7 for a metal's p."}, "notes": ["Our DFT code projects the states on free atoms' orbitals, made orthogonal by Löwdin's method, and our own script averages over energy, so counts and shares are approximate.", "A shell's centre is the mean energy of the middle 80% of its filled states, over all its element's atoms, and its marks are the means around their 10% and 90% points. Its count includes its share of the bonds, so a formally empty shell has one too.", "Energies are from the Fermi level, and states are counted down to −12 eV, or −17 for La 5d, Ge 4s and Ge 4p. A shell may have gaps between its marks, so its centre is a mean and needn't be a level. Weight in a distant band can pull a mark far out, and the centre too.", "Densities of states are of both spins, and are converged to about 5%, except beside narrow peaks and in dips. Those at the Fermi level are averaged over about 0.1 eV, so beside a steep edge they take in its tail.", "The rest of the states lies in shells that aren't named, such as most elements' outer s, or in no orbital, as between the atoms. Most metals' empty p shells aren't projected on, so their neighbours' counts and shares take in part of that weight.", "The d shell of La is wide enough to take in part of the neighbours' states, so its weight in the filled states and at the Fermi level can be too high.", "The f shell of La is empty in the free atom, so its count is mixed in from other states, and its weight in the filled states and at the Fermi level depends much on the projection."], "values": {"filled_shells": {"La 5d": {"electrons_per_atom": 2.2, "centre_eV": -2.11, "lower_mark_eV": -6.1, "upper_mark_eV": -0.4}, "La 4f": {"electrons_per_atom": 0.2, "centre_eV": -1.44, "lower_mark_eV": -3.6, "upper_mark_eV": -0.2}, "Ni 3d": {"electrons_per_atom": 8.9, "centre_eV": -1.68, "lower_mark_eV": -2.6, "upper_mark_eV": -0.8}, "Ge 4s": {"electrons_per_atom": 1.4, "centre_eV": -8.6, "lower_mark_eV": -9.0, "upper_mark_eV": -6.0}, "Ge 4p": {"electrons_per_atom": 3.1, "centre_eV": -2.48, "lower_mark_eV": -4.1, "upper_mark_eV": -0.4}}, "states_at_the_fermi_level_per_eV_per_atom": 0.63, "mean_states_per_eV_per_atom_in_ranges_from_the_fermi_level": {"−1.5 to 0 eV": 1.31, "−0.3 to 0 eV": 0.79, "0 to 0.3 eV": 0.68, "0 to 1.5 eV": 0.75}, "shares_at_the_fermi_level_percent": {"La 5d": 35, "Ni 3d": 31, "Ge 4p": 18, "La 4f": 4, "Ge 4s": 1, "the rest": 11}, "states_at_the_fermi_level_per_eV_per_atom_of_its_element": {"La 5d": 0.58, "La 4f": 0.075, "Ni 3d": 0.51, "Ge 4s": 0.019, "Ge 4p": 0.46}}, "structure": {"cell": {"a": 4.235, "b": 10.332, "c": 16.224}, "sites": [["La", "4c", 0, 0.0391, 0.25], ["La", "8f", 0, 0.355, 0.078], ["Ni", "4c", 0, 0.7518, 0.25], ["Ni", "8f", 0, 0.0696, 0.0603], ["Ge", "8f", 0, 0.356, 0.6212]], "relaxed_in": "r²SCAN", "starting_structure": "a calculated one from the Alexandria database"}, "ground_state": {"method": "r²SCAN", "program": "our DFT code", "energy_above_hull_meV_per_atom": 89, "magnetic_order": "none"}, "notes_on_the_results": {"notes": ["Within 1.5 eV of the Fermi level the density of states, per eV and atom and averaged over about 0.1 eV, is highest (2.98) at the lower end of that range. Within 1.5 eV of the Fermi level it is lowest (0.61) at +0.05 eV."]}, "run_times": {"this_property": ["Our DFT code, r²SCAN single point with density of states (16 atoms, 243 k-points, 1,156-point k-mesh for the density of states): 1.9 min on 16 vCPUs (Intel Xeon)."]}}